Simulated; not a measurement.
{"material": "amorphous Sb₃₄Te₆₆", "family": "infrared chalcogenide glasses", "design": {"base": "Te", "second": "Sb", "second_percent": 34, "third": null, "third_percent": 0, "fourth": null, "fourth_percent": 0}, "nominal_atomic_percent": {"Sb": 34.0, "Te": 66.0}, "method": "One cell of this glass, which learned potentials quenched from the melt and DFT then relaxed. One cell's values scatter about the glass's. The melts were cooled under a load, which was chosen to bring six trial glasses near their measured densities. So fast a quench leaves more disorder than a real glass has, and the composition may really crystallise or unmix. VASP then calculated the cells in r²SCAN+rVV10 at one k-point, without spin. A cell counts as relaxed if no force is over 0.15 eV/Å. A learned potential proposes how the ions follow a strain or a field, and directions in which it slides are pinned. That can leave one cell's modulus a fifth too high. The moduli are Voigt's averages, an upper bound. Neighbours are counted within 0.4 Å of the sum of their covalent radii but not across four-membered rings, and their means are over the atoms. The mean bond length averages each kind of bond's median. The formation energy is from the elements' crystals and molecules, whose runs had their own cutoff and k-meshes, with no correction. The electrons' responses are plain r²SCAN's. The spectrum is of independent electrons on a finer mesh, with the empty bands raised by HSE06's shift. Tauc's line is fitted where α is 100,000 to 400,000 per cm. The index is at 1550 nm, from that spectrum alone. The index leaves out the defects' absorption, below the Tauc gap or under 0.25 eV in r²SCAN. A nearly gapless cell's index can be a fifth from the others'.", "check_against_measurements": {"summary": "Against measurements on chalcogenide films and glasses, this method's mean error, and its root-mean-square error in a change, were: density 3% low and 4% (32 cases, and 1 with no value); Young's modulus 14% low and 20% (32 cases); index 7% high and 11% (18 cases); dielectric constant κ 4% high and 24% (8 cases, and 2 with no value); Tauc gap 22% low and 29% (27 cases). Over amorphous materials of all sorts, they were 1% high and 2% for 50 bond lengths, and 1% high and 13% for 53 coordination numbers. Between like materials the Tauc gap did no better than predicting no change. There were too few cases to judge dielectric constant κ. No formation energy or thermal conductivity was compared.", "properties": {"density": {"bar": "met", "least_change_taken_as_resolved": "10%"}, "Young's modulus": {"bar": "missed, with an error in a change of 20%, against a bar of 13% and 44% for predicting no change", "least_change_taken_as_resolved": "22%"}, "refractive index": {"bar": "missed, with an error in a change of 11%, against a bar of 3.5% and 22% for predicting no change", "least_change_taken_as_resolved": "13%"}, "mean bond length": {"bar": "missed, with an error in a change of 2.7% among films, against a bar of 2% and 22% for predicting no change", "least_change_taken_as_resolved": "4%"}, "mean coordination number": {"bar": "missed, with an error in a change of 13% (15% among films), against a bar of 10% and 69% for predicting no change", "least_change_taken_as_resolved": "17%"}}, "failed": {"Tauc gap, between like materials": "an error in a change of 29%, against a bar of 9% and 24% for predicting no change"}}, "atoms_in_the_cell": {"Sb": 34, "Te": 66}, "density_g_per_cm3": 5.832, "youngs_modulus_gpa": 19.506, "mean_coordination": 2.46, "mean_bond_length_angstrom": 2.869, "formation_energy_ev_per_atom": 0.007, "refractive_index": 4.706, "tauc_gap_ev": 0.817, "bulk_modulus_gpa": 16.688, "shear_modulus_gpa": 7.473, "hse06_gap_between_levels_at_gamma_ev": 1.011, "failures": ["It gave no response to a field. The electrons didn't reach self-consistency."], "structure_from_the_learned_potential": {"cubic_cell_side_angstrom": 15.007, "positions_angstrom": {"Sb": [[9.023, 4.107, 4.203], [0.116, 5.083, 10.637], [11.819, 0.265, 6.421], [11.246, 7.686, 3.39], [7.803, 8.831, 6.669], [14.837, 12.985, 8.596], [12.325, 2.855, 13.144], [2.916, 5.48, 5.146], [5.203, 12.811, 13.102], [2.472, 10.771, 1.667], [7.346, 0.829, 5.009], [5.191, 2.222, 7.381], [10.224, 1.875, 9.919], [4.001, 7.464, 12.444], [14.06, 6.295, 6.557], [1.444, 11.55, 12.889], [3.68, 12.211, 6.087], [5.591, 4.133, 14.504], [4.999, 0.189, 1.185], [10.838, 11.154, 8.066], [11.053, 11.183, 2.007], [13.849, 13.668, 0.6], [11.479, 7.633, 14.042], [7.867, 4.799, 8.261], [4.692, 7.74, 1.636], [0.478, 2.01, 7.571], [8.873, 11.225, 13.273], [1.514, 5.03, 14.929], [0.222, 0.379, 3.816], [3.905, 9.847, 9.34], [0.278, 7.498, 2.481], [7.984, 8.293, 10.629], [7.805, 0.724, 12.818], [9.226, 0.75, 0.924]], "Te": [[6.527, 6.799, 14.239], [8.235, 12.054, 3.069], [1.381, 1.962, 14.32], [4.965, 7.828, 7.318], [3.282, 12.508, 10.957], [13.362, 4.23, 8.527], [14.457, 13.477, 12.274], [13.914, 10.595, 1.065], [9.908, 3.82, 14.793], [1.882, 8.449, 10.702], [10.994, 4.493, 10.866], [3.836, 3.414, 9.589], [13.761, 8.794, 4.489], [5.224, 10.613, 1.403], [9.571, 9.265, 0.477], [4.843, 0.801, 13.182], [13.164, 12.052, 6.565], [6.39, 9.912, 12.822], [3.194, 4.696, 12.625], [9.97, 2.448, 6.887], [4.575, 14.732, 8.579], [13.319, 7.496, 10.685], [14.918, 2.237, 11.593], [11.087, 5.653, 5.334], [9.591, 7.075, 8.445], [6.766, 5.123, 5.688], [12.565, 6.207, 1.372], [9.977, 10.512, 5.449], [2.309, 0.894, 9.875], [5.558, 5.943, 9.593], [13.613, 2.32, 5.171], [6.905, 2.263, 1.861], [13.552, 9.507, 13.56], [9.572, 14.498, 3.595], [13.711, 1.833, 0.75], [5.199, 14.298, 4.132], [11.201, 2.456, 2.252], [14.023, 5.473, 13.345], [7.152, 8.002, 3.376], [1.284, 14.525, 6.315], [13.307, 8.561, 8.146], [13.229, 11.662, 10.588], [2.282, 13.236, 0.023], [2.695, 1.783, 1.942], [4.042, 4.676, 1.783], [11.089, 13.21, 14.99], [10.384, 9.483, 11.51], [2.707, 8.433, 3.771], [0.576, 4.893, 3.601], [8.606, 6.034, 2.08], [1.827, 10.529, 7.551], [7.551, 10.553, 8.908], [2.301, 7.989, 14.647], [10.96, 0.327, 12.349], [7.468, 13.295, 11.39], [7.438, 13.219, 0.46], [8.817, 5.326, 12.461], [3.009, 2.599, 5.592], [1.69, 6.437, 7.492], [9.774, 13.834, 8.376], [7.42, 13.638, 6.84], [5.359, 10.035, 5.302], [13.18, 13.478, 3.35], [7.48, 2.182, 10.416], [13.259, 0.506, 8.881], [1.788, 12.229, 3.956]]}}, "structure_relaxed_by_dft": {"cubic_cell_side_angstrom": 15.293, "positions_angstrom": {"Sb": [[9.213, 4.204, 4.502], [15.182, 5.413, 10.842], [12.147, 0.175, 6.441], [11.43, 7.765, 3.586], [8.093, 8.928, 6.826], [0.022, 13.163, 8.59], [12.499, 2.702, 13.279], [2.982, 5.673, 5.472], [5.143, 13.066, 13.345], [2.462, 10.889, 1.775], [7.99, 0.902, 5.315], [5.415, 2.45, 7.546], [10.577, 1.646, 9.99], [3.873, 7.557, 12.769], [14.358, 6.394, 6.841], [1.411, 11.759, 13.147], [3.966, 12.328, 6.199], [5.306, 4.105, 14.965], [5.269, 0.248, 1.634], [11.337, 11.266, 8.118], [11.05, 11.573, 2.106], [13.938, 13.752, 0.509], [11.574, 7.893, 14.494], [8.333, 5.014, 8.583], [4.766, 7.773, 1.742], [0.612, 1.978, 7.547], [8.87, 11.41, 13.628], [1.117, 5.253, 15.037], [0.24, 0.401, 3.72], [3.971, 10.083, 9.511], [0.352, 7.598, 2.738], [8.144, 8.693, 10.767], [7.895, 0.711, 12.803], [9.303, 1.536, 0.654]], "Te": [[6.429, 6.644, 14.766], [8.267, 12.46, 3.014], [1.062, 2.052, 14.323], [5.154, 7.94, 7.658], [3.224, 12.801, 11.202], [13.581, 4.286, 8.74], [14.646, 13.582, 12.457], [14.026, 10.82, 1.078], [10.137, 4.157, 15.015], [1.967, 8.662, 10.9], [11.067, 4.386, 10.937], [4.19, 3.693, 9.792], [13.954, 8.851, 4.627], [5.178, 10.48, 1.137], [9.692, 9.463, 0.704], [5.054, 0.665, 13.479], [13.573, 12.186, 6.591], [6.507, 9.997, 12.903], [2.926, 4.8, 12.89], [10.506, 2.471, 7.053], [4.567, 15.234, 8.598], [13.377, 7.667, 10.867], [14.983, 2.204, 11.752], [11.556, 5.561, 5.353], [9.933, 7.356, 8.588], [7.084, 5.386, 6.085], [12.694, 6.436, 1.418], [10.275, 10.528, 5.626], [2.345, 1.107, 9.832], [5.905, 6.066, 9.912], [13.816, 2.222, 5.032], [6.937, 2.623, 1.919], [13.546, 9.817, 13.837], [9.843, 15.013, 3.432], [13.891, 1.834, 0.57], [5.583, 14.903, 4.45], [11.269, 2.303, 2.573], [13.979, 5.595, 13.495], [7.096, 8.022, 3.474], [1.354, 14.837, 6.197], [13.71, 8.771, 8.368], [13.87, 11.689, 10.613], [2.386, 13.371, 15.271], [2.637, 2.069, 1.873], [3.614, 4.673, 1.869], [11.113, 13.559, 0.062], [10.494, 9.888, 11.8], [2.669, 8.699, 3.973], [0.592, 5.065, 4.027], [8.665, 6.023, 2.347], [1.985, 10.699, 7.551], [7.716, 10.797, 8.923], [2.079, 8.074, 14.893], [11.21, 0.189, 12.541], [7.54, 13.376, 11.687], [7.358, 13.598, 0.634], [8.858, 4.852, 12.652], [3.187, 2.777, 5.787], [1.729, 6.55, 7.835], [10.18, 13.985, 8.516], [7.855, 13.904, 6.99], [5.494, 10.072, 5.458], [13.714, 13.588, 3.329], [7.787, 1.83, 10.218], [13.67, 0.397, 8.879], [2.611, 12.884, 3.749]]}}, "run_times": ["melt and quench on a learned NEP in LAMMPS, and an anneal on PET-MAD-S 1.6, 6 runs (100 atoms): 975 to 1,348 s each on 4 vCPUs (AMD EPYC).", "r²SCAN+rVV10 relaxation in VASP, 6 runs (100 atoms): 691 to 2,427 s each on 16 vCPUs (AMD EPYC, Intel Xeon).", "r²SCAN response to a field in VASP, with no result, 3 runs: 6,711 to 9,526 s each on 16 vCPUs (AMD EPYC, Intel Xeon).", "r²SCAN+rVV10 elastic constants in VASP, 6 runs (100 atoms): 945 to 2,268 s each on 16 vCPUs (AMD EPYC, Intel Xeon).", "HSE06 levels in VASP, 4 runs (100 atoms): 218 to 296 s each on 16 vCPUs (AMD EPYC).", "r²SCAN optical spectrum in VASP, 4 runs (100 atoms): 473 to 1,050 s each on 16 vCPUs (AMD EPYC, Intel Xeon).", "r²SCAN response to a field in VASP (100 atoms): 4,289 s on 16 vCPUs (Intel Xeon)."]}